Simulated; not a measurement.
{"subject": "A step of wet etching: the Ge–Ge bond of GeH₃–GeH₃, attacked in water by NH₂O⁻, with 3 further water molecules", "context": "The cluster is a free molecule that stands for one site of germanium, with no lattice to hold it. The etchant is met in alkalis with hydroxylamine. Clusters and etchants are crossed systematically, so this needn't be a workable etch, and one step's rate isn't a film's etch rate.", "cluster_smiles": "[GeH3:1][GeH3:2]", "etchant_smiles": "[O-:3]N", "numbered_atoms": "1 is the centre, 2 leaves it, and 3 or an atom like it attacks. Protons on N, O, S and halogens are free to move, so the names are of the starting forms.", "total_charge": -1, "method": {"search": "A learned potential (OrbMol-v2), with a correction for the solvent that we fitted to DFT, searched at random for the complexes, intermediates and saddles, with protons passing directly or by way of the other molecules. It kept only paths on which the named etchant breaks the named bond, though a water may bind the centre too, and which leave the cluster's other bonds whole. So an attack by another of the molecules, on another bond or on a capping group may be faster. Most of that search ran on a quicker network that we taught to copy the potential, which then refined the lowest. All structures are closed shells, so no path by way of radicals, or of the solid's own electrons and holes, was searched.", "structures_and_vibrations": "B3LYP-D4 in PySCF, in a C-PCM continuum of water with SMD's radii (but at least 2 Å for metals), then converged the lowest candidates, followed each saddle downhill to both its ends by relaxations in short steps, and gave the vibrations, by differences of its forces. Its basis is def2-SVP on H to F, and def2-TZVP on heavier atoms without the main groups' f functions, with diffuse functions on N, chalcogens and halogens. Every structure, vibration and energy here is from DFT or beyond. ", "energies": "Final energies are single points by PySCF, in the def2-TZVPD basis with density fitting, in SMD's continuum of water at 25 °C, with SMD18's radii for Br and I and at least 2 Å for each metal. Elements past Kr have def2's scalar-relativistic core potentials, and there is no other relativity, no spin–orbit coupling and no counterpoise correction. The second continuum is C-PCM, with 1.2 times the van der Waals radii (1.32 Å for H, and at least 2.4 Å for metals) and no surface tensions. The values in a vacuum are on the same structures. There most ions with two or more negative charges don't bind their last electrons, which only the basis holds in. CCSD(T) is a composite estimate of its basis limit in a vacuum, with ωB97M-V's solvation energy added: Hartree–Fock in quadruple zeta, MP2's correlation extrapolated from triple and quadruple zeta (both by PySCF), and Psi4's DLPNO-CCSD(T) less its local MP2 in triple zeta, with its normal cut-offs, but for a tight one on pairs and looser ones on triples. The bases are jun-cc-pV(n+d)Z for H, B to F and Al to Cl, cc-pwCVnZ for the d block, and aug-cc-pwCVnZ less its highest diffuse shell for the heavier p block, with core potentials from Cu on. The d block's outer cores and the heavier p block's d shells are correlated, and other cores are frozen. On 14 small reactions of ours, the local approximation was 0.014 eV (0.6% of their mean size) from canonical CCSD(T) on average, and at most 0.04 eV (3%), and bound every complex a little too weakly.", "charges_and_bond_orders": "Charges, Wiberg's bond orders (both in intrinsic atomic orbitals) and frontier levels are ωB97M-V's in SMD. Atoms are numbered by their lines in that point's own structure, and angles are in degrees.", "free_energies": "A free energy adds to each method's energy the zero-point and thermal terms of a rigid rotor and harmonic oscillator, with Grimme's free-rotor entropy for soft modes, at 1 mol/L. Each state is the lowest arrangement that was found for it, with no symmetry number or entropy of conformers, so values are for one bond. Changes of conformer and of hydrogen bonds, the moves of protons away from an intermediate's centre or within the reactants' and products' complexes, and a metal's uptake of water are all taken to be fast.", "barriers_and_rates": "The barrier is the largest rise in free energy along the path, from the separate reactants, their complex, or any intermediate that is reached before that rise's top. B3LYP-D4, with estimated thermal terms, judges which minima off the path are so reached. But where such a minimum seemed deep enough to raise the barrier, and its way in lay within about 30 kJ/mol of that top, ωB97M-V at 25 °C settles it for all methods. Every method's barrier is along the path that is lowest by ωB97M-V, which needn't be its own lowest. Rates are Eyring's, with no tunnelling or recrossing. The continuum is that of pure water at 25 °C at every temperature, which is a rough stand-in for a hot or concentrated bath, and its own entropy is counted in the energy. Bringing molecules together costs a gas's entropy here, so a barrier from the separate reactants probably grows too fast with temperature, by roughly 15 kJ/mol in 100 K, and these rates give no reliable activation energy."}, "known_errors": "These calculations missed their check against measurements, in every method. On 31 measured rates of molecules in water, ωB97M-V's barriers are 13 kJ/mol (17%) off on average, which is over a hundredfold in rate. It orders 49 of 53 clearly different pairs of molecules' rates rightly, but its differences are about as far off as the measured ones are large. Against 19 etch rates of Si, Ge and their compounds, each taken as one site's barrier, it's 27 kJ/mol (30%) off, and orders only 16 of 21 clear pairs rightly, so it doesn't predict selectivities. Its 22 activation energies are 30 kJ/mol (51%) too low on average. No molecule tested an oxidation, fluoride's attack on Si, or any bond of Si or Ge but Si–O, and nothing tested HfO₂, ZrO₂, a low-k film or any III–V compound but AlN. For bonds of Ge, ωB97M-V rightly makes SiGe slower than Si in TMAH, but with a barrier 40 kJ/mol (46%) too high. That of Ge in H₂O₂ is 57 (83%) too high, which wrongly makes it slower than Si there, though it really etches far faster. In our own tests, three new searches in place of the one, with an earlier and less thorough way of following them up, moved 102 barriers by 4 kJ/mol (6%) on average, 13 of them by over 10, and by at most 26. Converging and vibrating the structures again in a triple-zeta basis on every atom moved 21 smaller cases' barriers by 1.2 kJ/mol (1.4%) on average, and by at most 4. The forces leave out the grid's response. Adding it, on a finer grid, moved 34 structures' free energies by 0.3 kJ/mol on average (0.4% of a typical barrier), and by at most 3.", "separate_reactants": {"about": "The zero of every level is the cluster alone at 1 mol/L, and the etchant together with its waters at 1 mol/L, each in the continuum. The etchant's waters are arranged as in a further search, for forms with fewer hydrogen bonds, whose softer vibrations lower the free energy. ", "cluster": {"centre": "Ge1", "centre's_charge": 0.27, "centre's_neighbours": [{"atoms": "Ge1–Ge2", "group": "GeH₃, which leaves", "length_ang": 2.433, "bond_order": 1.0, "charge": 0.27}, {"atoms": "Ge1–H3", "group": "H", "length_ang": 1.543, "bond_order": 0.97, "charge": -0.09, "angle_from_the_leaving_atom": 111}, {"atoms": "Ge1–H4", "group": "H", "length_ang": 1.543, "bond_order": 0.97, "charge": -0.09, "angle_from_the_leaving_atom": 111}, {"atoms": "Ge1–H5", "group": "H", "length_ang": 1.543, "bond_order": 0.97, "charge": -0.09, "angle_from_the_leaving_atom": 111}], "highest_filled_eV": -9.832, "lowest_empty_eV": 1.434}, "etchant_with_its_waters": {"molecules": "H₂NO⁻ + 3 H₂O", "highest_filled_eV": -8.154, "imaginary_modes_counted_as_real_per_cm": ["20i"]}}, "mechanism": "direct: no adduct of the new group was found to lie on the path", "lowest_path_found": [{"point": "the reactants' complex", "molecules": "Ge₂H₆ + H₂NO⁻ + 3 H₂O", "free_energy_at_25_C_kJ_per_mol": {"ωB97M-V": 34.7, "PBE0-D3(BJ)": 33.4, "r²SCAN-D4": 33.0, "LC-ωPBE-D3(BJ)": 34.5, "ωB97M-V in C-PCM": 47.3}, "energy_without_thermal_terms_by_ωB97M-V_kJ_per_mol": -26.6, "centre": "Ge1", "centre's_charge": 0.26, "centre's_neighbours": [{"atoms": "Ge1–Ge2", "group": "GeH₃, which leaves", "length_ang": 2.433, "bond_order": 1.0, "charge": 0.26}, {"atoms": "Ge1–H8", "group": "H", "length_ang": 1.54, "bond_order": 0.97, "charge": -0.09, "angle_from_the_leaving_atom": 112}, {"atoms": "Ge1–H9", "group": "H", "length_ang": 1.544, "bond_order": 0.97, "charge": -0.09, "angle_from_the_leaving_atom": 110}, {"atoms": "Ge1–H10", "group": "H", "length_ang": 1.543, "bond_order": 0.97, "charge": -0.09, "angle_from_the_leaving_atom": 110}]}, {"point": "saddle 1", "what": "Between the two ends of its descents, Ge1–O3 forms and Ge1–Ge2 breaks.", "unstable_mode_per_cm": "28i", "that_mode_mostly_changes": ["Ge1–Ge2"], "free_energy_at_25_C_kJ_per_mol": {"ωB97M-V": 91.1, "PBE0-D3(BJ)": 101.6, "r²SCAN-D4": 98.8, "LC-ωPBE-D3(BJ)": 113.9, "ωB97M-V in C-PCM": 91.3}, "energy_without_thermal_terms_by_ωB97M-V_kJ_per_mol": 24.4, "centre": "Ge1", "centre's_charge": 0.76, "centre's_neighbours": [{"atoms": "Ge1–Ge2", "group": "GeH₃, which leaves", "length_ang": 3.489, "bond_order": 0.11, "charge": -0.43}, {"atoms": "Ge1–O3", "group": "O(N)", "length_ang": 1.876, "bond_order": 0.63, "charge": -0.61, "hydrogen_bonds_accepted": 1, "angle_from_the_leaving_atom": 155}, {"atoms": "Ge1–H8", "group": "H", "length_ang": 1.531, "bond_order": 0.95, "charge": -0.08, "angle_from_the_leaving_atom": 102}, {"atoms": "Ge1–H9", "group": "H", "length_ang": 1.528, "bond_order": 0.93, "charge": -0.1, "angle_from_the_leaving_atom": 59}, {"atoms": "Ge1–H10", "group": "H", "length_ang": 1.53, "bond_order": 0.94, "charge": -0.09, "angle_from_the_leaving_atom": 72}]}, {"point": "intermediate 1", "what": "an intermediate with the bond broken and a new group on the centre", "molecules": "GeH₅NO + GeH₃⁻ + 3 H₂O", "free_energy_at_25_C_kJ_per_mol": {"ωB97M-V": 79.7, "PBE0-D3(BJ)": 86.4, "r²SCAN-D4": 84.3, "LC-ωPBE-D3(BJ)": 101.1, "ωB97M-V in C-PCM": 79.5}, "energy_without_thermal_terms_by_ωB97M-V_kJ_per_mol": 21.5, "centre": "Ge1", "centre's_charge": 0.82, "centre's_neighbours": [{"atoms": "Ge1–Ge2", "group": "GeH₃, which leaves", "length_ang": 6.142, "bond_order": 0, "charge": -0.42}, {"atoms": "Ge1–O3", "group": "O(N)", "length_ang": 1.849, "bond_order": 0.68, "charge": -0.6, "hydrogen_bonds_accepted": 1, "angle_from_the_leaving_atom": 22}, {"atoms": "Ge1–H8", "group": "H", "length_ang": 1.535, "bond_order": 0.94, "charge": -0.1, "angle_from_the_leaving_atom": 113}, {"atoms": "Ge1–H9", "group": "H", "length_ang": 1.531, "bond_order": 0.95, "charge": -0.09, "angle_from_the_leaving_atom": 114}, {"atoms": "Ge1–H10", "group": "H", "length_ang": 1.533, "bond_order": 0.94, "charge": -0.1, "angle_from_the_leaving_atom": 86}], "imaginary_modes_counted_as_real_per_cm": ["89i"]}, {"point": "saddle 2", "what": "Between the two ends of its descents, Ge1–O6 forms and H18 moves from O6 to Ge2.", "unstable_mode_per_cm": "1358i", "that_mode_mostly_changes": ["O6–H18", "Ge2–H18"], "free_energy_at_25_C_kJ_per_mol": {"ωB97M-V": 122.1, "PBE0-D3(BJ)": 125.5, "r²SCAN-D4": 113.7, "LC-ωPBE-D3(BJ)": 134.8, "ωB97M-V in C-PCM": 109.6}, "energy_without_thermal_terms_by_ωB97M-V_kJ_per_mol": 71.3, "centre": "Ge1", "centre's_charge": 0.78, "centre's_neighbours": [{"atoms": "Ge1–Ge2", "group": "GeH₄, which leaves", "length_ang": 4.395, "bond_order": 0, "charge": -0.06}, {"atoms": "Ge1–O3", "group": "O(N)", "length_ang": 1.937, "bond_order": 0.53, "charge": -0.69, "hydrogen_bonds_accepted": 0, "angle_from_the_leaving_atom": 139}, {"atoms": "Ge1–O6", "group": "OH", "length_ang": 2.255, "bond_order": 0.29, "charge": -0.81, "hydrogen_bonds_accepted": 2, "angle_from_the_leaving_atom": 42}, {"atoms": "Ge1–H8", "group": "H", "length_ang": 1.534, "bond_order": 0.93, "charge": -0.13, "angle_from_the_leaving_atom": 125}, {"atoms": "Ge1–H9", "group": "H", "length_ang": 1.534, "bond_order": 0.93, "charge": -0.13, "angle_from_the_leaving_atom": 63}, {"atoms": "Ge1–H10", "group": "H", "length_ang": 1.535, "bond_order": 0.93, "charge": -0.11, "angle_from_the_leaving_atom": 70}], "other_changing_bonds": [{"atoms": "Ge2–H18", "length_ang": 1.787, "bond_order": 0.62}, {"atoms": "O6–H18", "length_ang": 1.318, "bond_order": 0.33}], "other_imaginary_modes_counted_as_real_per_cm": ["44i"]}, {"point": "the products' complex", "molecules": "GeH₆NO₂⁻ + GeH₄ + 2 H₂O", "free_energy_at_25_C_kJ_per_mol": {"ωB97M-V": 39.2, "PBE0-D3(BJ)": 54.3, "r²SCAN-D4": 44.3, "LC-ωPBE-D3(BJ)": 47.2, "ωB97M-V in C-PCM": 44.1}, "energy_without_thermal_terms_by_ωB97M-V_kJ_per_mol": -17.5, "centre": "Ge1", "centre's_charge": 0.8, "centre's_neighbours": [{"atoms": "Ge1–Ge2", "group": "GeH₄, which leaves", "length_ang": 4.484, "bond_order": 0, "charge": 0.38}, {"atoms": "Ge1–O3", "group": "O(N)", "length_ang": 2.085, "bond_order": 0.39, "charge": -0.64, "hydrogen_bonds_accepted": 1}, {"atoms": "Ge1–O6", "group": "OH", "length_ang": 1.965, "bond_order": 0.52, "charge": -1.0, "hydrogen_bonds_accepted": 0}, {"atoms": "Ge1–H8", "group": "H", "length_ang": 1.548, "bond_order": 0.91, "charge": -0.15}, {"atoms": "Ge1–H9", "group": "H", "length_ang": 1.545, "bond_order": 0.9, "charge": -0.15}, {"atoms": "Ge1–H10", "group": "H", "length_ang": 1.543, "bond_order": 0.91, "charge": -0.15}]}], "barrier": {"at_25_C_kJ_per_mol": {"ωB97M-V": 122.1, "PBE0-D3(BJ)": 125.5, "r²SCAN-D4": 113.7, "LC-ωPBE-D3(BJ)": 134.8, "ωB97M-V in C-PCM": 109.6}, "range_over_the_methods_kJ_per_mol": 25.2, "that_range_as_percent_of_ωB97M-V's_barrier": 21, "by_ωB97M-V_it_runs": "from the separate reactants to saddle 2", "its_parts_by_ωB97M-V_kJ_per_mol": {"energy_in_a_vacuum": 0.7, "the_continuum": 70.6, "zero_point_energy": -1.5, "thermal_enthalpy": -1.9, "minus_T_times_entropy": 54.3}, "the_same_rise_by_the_structures'_B3LYP-D4_kJ_per_mol": 131.2}, "rates": [{"celsius": 25, "barrier_by_ωB97M-V_kJ_per_mol": 122.1, "log10_of_the_rate_per_second_with_1_mol_per_L_of_etchant": {"ωB97M-V": -8.6, "PBE0-D3(BJ)": -9.2, "r²SCAN-D4": -7.1, "LC-ωPBE-D3(BJ)": -10.8, "ωB97M-V in C-PCM": -6.4}, "log10_of_the_dilute_rate_constant_from_the_separate_reactants_by_ωB97M-V_L_per_mol_s": -8.6}, {"celsius": 80, "barrier_by_ωB97M-V_kJ_per_mol": 131.9, "log10_of_the_rate_per_second_with_1_mol_per_L_of_etchant": {"ωB97M-V": -6.6, "PBE0-D3(BJ)": -7.1, "r²SCAN-D4": -5.4, "LC-ωPBE-D3(BJ)": -8.5, "ωB97M-V in C-PCM": -4.8}}], "net_reaction": {"about": "That bond's reaction with the neutral reagent, between separate molecules in the continuum with no explicit water, each at 1 mol/L but for water, which is pure. Against eight measured equilibria, ωB97M-V's net reactions are 28 kJ/mol (109%) too favourable for the four in which HF replaces a borate's OH, and 6 (47%) off on average for the rest.", "smiles": "NO + [GeH3][GeH3] >> N[O][GeH3] + [GeH4]", "free_energy_at_25_C_kJ_per_mol": {"ωB97M-V": 11.5, "PBE0-D3(BJ)": 24.0, "r²SCAN-D4": 13.0, "LC-ωPBE-D3(BJ)": 16.3, "CCSD(T)": 15.1, "ωB97M-V in C-PCM": 13.3}, "energy_without_thermal_terms_by_ωB97M-V_kJ_per_mol": 17.9}, "starts_in_the_search": 9475, "doubts": ["Some of these results are doubtful; see the notes after them."], "series": ["Ge–GeH₃, with H or GeH₃ on the centre, in which what changes is the number of GeH₃ groups on the centre", "Ge–GeH₃, with H or OH on the centre, in which what changes is the number of OH groups on the centre", "Ge–GeH₃, with H or F on the centre, in which what changes is the number of F groups on the centre", "MH₃–M′H₃, in which what changes is the elements M and M′", "GeH₃–GeH₃ with each etchant"], "structures_ang": {"the separate cluster": ["Ge -0.333 -0.964 0.664", "Ge 0.333 0.964 -0.664", "H 0.904 -1.778 1.098", "H -1.261 -1.890 -0.148", "H -1.086 -0.516 1.933", "H -0.903 1.782 -1.091", "H 1.267 1.886 0.146", "H 1.079 0.516 -1.937"], "the reactants' complex": ["Ge 2.550 -0.761 0.831", "Ge 0.517 -0.125 2.006", "O -0.625 0.693 -1.463", "N -1.808 1.151 -0.804", "O -3.190 -1.194 -0.562", "O -0.549 -1.868 -1.481", "O 1.298 2.331 -0.988", "H 2.314 -0.909 -0.683", "H 3.074 -2.109 1.372", "H 3.650 0.299 1.051", "H -0.660 -1.043 1.628", "H 0.742 -0.237 3.530", "H 0.123 1.333 1.693", "H -1.523 1.575 0.088", "H -2.189 1.928 -1.356", "H -2.800 -0.265 -0.608", "H -2.418 -1.729 -0.834", "H -0.562 -0.836 -1.453", "H 0.029 -2.128 -0.750", "H 1.490 2.226 -0.045", "H 0.537 1.666 -1.171"], "saddle 1": ["Ge 0.443 0.061 1.678", "Ge 3.498 0.645 0.097", "O -1.427 -0.056 1.773", "N -2.029 0.872 0.851", "O -0.620 1.228 -1.552", "O -2.041 -2.394 0.286", "O -0.868 -1.468 -2.106", "H 0.875 -0.681 2.945", "H 0.796 -0.652 0.373", "H 0.697 1.570 1.690", "H 3.619 -0.579 -0.938", "H 2.452 1.453 -0.824", "H 4.785 1.410 -0.495", "H -2.903 0.422 0.561", "H -2.308 1.685 1.412", "H -1.099 1.187 -0.677", "H 0.311 1.388 -1.322", "H -1.843 -1.665 0.911", "H -1.633 -2.094 -0.558", "H -0.736 -0.499 -1.951", "H 0.029 -1.832 -2.155"], "intermediate 1": ["Ge -0.186 -0.109 -2.946", "Ge 0.146 1.500 2.972", "O 0.017 0.987 -1.472", "N 1.090 0.565 -0.610", "O -2.027 0.703 0.425", "O 1.187 -2.162 -0.088", "O -1.548 -2.081 0.652", "H 1.193 -0.182 -3.617", "H -1.233 0.662 -3.755", "H -0.671 -1.475 -2.446", "H 0.031 0.639 4.319", "H 0.303 2.900 3.737", "H 1.728 1.270 2.826", "H 1.903 1.130 -0.881", "H 0.813 0.904 0.322", "H -1.474 0.995 1.197", "H -1.434 0.863 -0.342", "H 1.228 -1.196 -0.341", "H 1.282 -2.640 -0.926", "H -1.746 -1.120 0.576", "H -0.602 -2.153 0.398"], "saddle 2": ["Ge 0.125 -0.379 -1.193", "Ge 2.379 2.727 0.951", "O 0.424 -2.148 -1.922", "N -0.386 -3.093 -1.209", "O -2.179 -2.292 0.899", "O -0.269 1.624 -0.236", "O -2.112 0.535 1.425", "H -1.373 -0.320 -1.516", "H 0.575 -0.713 0.235", "H 1.115 0.302 -2.148", "H 2.868 2.059 2.289", "H 3.671 2.574 0.067", "H 2.476 4.247 1.339", "H 0.259 -3.795 -0.831", "H -0.939 -3.588 -1.917", "H -2.102 -1.323 1.036", "H -1.544 -2.511 0.170", "H 0.845 2.126 0.259", "H -0.590 2.286 -0.871", "H -1.450 0.999 0.844", "H -1.794 0.683 2.329"], "the products' complex": ["Ge -2.181 0.016 -0.751", "Ge 1.542 2.226 0.415", "O -0.421 -0.875 -0.079", "N 0.490 -1.248 -1.100", "O 2.566 -2.173 0.452", "O -3.803 0.954 -1.345", "O 0.624 -1.045 2.324", "H -2.515 -1.314 -1.469", "H -2.488 0.165 0.756", "H -1.309 1.030 -1.519", "H 0.114 2.339 0.971", "H 2.200 3.620 0.410", "H 1.502 1.680 -1.021", "H 1.879 -1.877 -0.216", "H 0.690 -0.410 -1.663", "H 0.004 -1.895 -1.733", "H 2.149 -1.899 1.291", "H 2.370 1.282 1.303", "H -4.589 0.536 -0.964", "H 0.965 -0.162 2.531", "H 0.213 -0.950 1.408"]}, "notes_on_the_results": {"doubts": ["For saddle 1: the surface is so flat that the vibrations don't confirm it as a saddle."]}, "run_times": ["search by a learned potential (OrbMol-v2) plus a model of solvation, 2 runs (13 to 21 atoms): 217 to 1,353 s each on 16 vCPUs (AMD EPYC).", "convergence of saddles, with the descents to their ends, by B3LYP-D4 in C-PCM water, in PySCF, 2 runs (21 atoms): 595 to 609 s each on 8 vCPUs (AMD EPYC).", "relaxation of the lowest candidates by B3LYP-D4 in C-PCM water, in PySCF, 4 runs (21 atoms): 149 to 335 s each on 8 vCPUs (AMD EPYC, Intel Xeon).", "vibrations by B3LYP-D4 in C-PCM water, in PySCF, 5 runs (21 atoms): 422 to 556 s each on 16 vCPUs (AMD EPYC).", "search by a learned potential (OrbMol-v2) plus a model of solvation, 4 runs (5 to 8 atoms): 15 to 140 s each on 4 vCPUs (AMD EPYC).", "relaxation of the lowest candidates by B3LYP-D4 in C-PCM water, in PySCF, 5 runs (5 to 13 atoms): 21 to 147 s each on 4 vCPUs (AMD EPYC).", "vibrations by B3LYP-D4 in C-PCM water, in PySCF, 5 runs (5 to 13 atoms): 15 to 181 s each on 4 vCPUs (AMD EPYC).", "def2-TZVPD single points in PySCF, in four functionals in SMD water, and in ωB97M-V also in C-PCM and a vacuum, 10 runs (5 to 21 atoms): 25 to 693 s each on 4 vCPUs (AMD EPYC)."]}